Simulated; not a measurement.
{"formula": "Zr4RhGe", "space_group": "I422", "property": "relaxed structure and formation energy", "method": {"name": "r²SCAN", "program": "dft", "known_error": "On alloys and other crystals with few anions or none in our tests, it missed measured formation enthalpies by 0.05 eV per atom and volumes by 1.5% on average. Its competing phases and elements may have used any of our builds. Put on one zero, their energies agreed within 0.13 meV per atom in nine of ten, but about one magnetic run in fifty ended in another state."}, "notes": ["A learned potential took the relaxation's first steps, and DFT finished it. No distortion of lower symmetry was looked for, except any that an order of spins or orbitals brings, so the crystal may be unstable against one.", "The hull is built from a list of measured and predicted phases of these elements, in the same method. Most of those were relaxed by a learned potential and then loosely by DFT, which in a few left the potential's cell as it was.", "In our tests the cohesive energies of 22 transition metals missed by 0.4 eV per atom on average, and a compound carries its elements' errors in proportion.", "The states at the Fermi level are averaged over about 0.1 eV.", "The formation energy is relative to ω-Zr (lower in r²SCAN than its usual form), fcc Rh and diamond Ge.", "Our list of phases has no other structure of this formula, so none was compared."], "values": {"formation_energy_eV_per_atom": -0.663, "energy_above_hull_meV_per_atom": 36, "cohesive_energy_eV_per_atom": 6.01, "band_gap_eV": 0.0, "states_at_fermi_level_per_eV_per_atom": 0.81, "unenhanced_sommerfeld_coefficient_mJ_per_K2_per_mol_of_atoms": 1.91, "density_g_per_cm3": 7.55, "volume_Å3_per_atom": 19.82, "magnetic_order": "none", "dimensions_of_bonding": 3, "is_polar": false, "nearest_neighbours_Å": {"Rh–Ge": 2.73, "Zr–Rh": 2.83}, "neighbours": {"Zr": "2 Rh at 2.83 Å, 2 Ge at 2.83 Å and 11 Zr at 2.98 to 3.51 Å", "Rh": "2 Ge at 2.73 Å and 8 Zr at 2.83 Å", "Ge": "2 Rh at 2.73 Å and 8 Zr at 2.83 Å"}, "lowest_mixture_of_other_formulas": [{"formula": "Zr2Ge", "space_group": "I4/mcm", "share_of_atoms": 0.5, "formation_energy_eV_per_atom": -0.806, "structure_is_by_analogy": true}, {"formula": "Zr2Rh", "space_group": "I4/mmm", "share_of_atoms": 0.5, "formation_energy_eV_per_atom": -0.591, "structure_is_by_analogy": true}], "energy_above_that_mixture_meV_per_atom": 36}, "structure": {"cell": {"a": 6.6, "c": 5.459}, "sites": [["Zr", "8j", 0.3403, 0.8403, 0.25], ["Rh", "2a", 0, 0, 0], ["Ge", "2b", 0, 0, 0.5]], "relaxed_in": "r²SCAN", "before_relaxation": {"source": "a calculated one from the Alexandria database", "space_group": "I422", "cell": {"a": 6.633, "c": 5.468}, "sites": [["Zr", "8j", 0.3408, 0.8408, 0.25], ["Rh", "2a", 0, 0, 0], ["Ge", "2b", 0, 0, 0.5]]}}, "notes_on_the_results": {"notes": ["The Zr₂Rh in the mixture lies 7 meV per atom below a measured form, which is in space group I4/mcm (COD 1524522).", "No lower state came from starting with parallel or opposed spins."]}, "run_times": {"relaxation_and_ground_state": ["The learned potential PET-MAD, first guess at the structure, which DFT may not use (6 atoms): 11 s on 4 vCPUs (Intel Xeon).", "r²SCAN single point, 16 runs: from 8 s (6 atoms, 256 k-points, light settings) to 52 s (12 atoms, 128 k-points, spin-polarised, light settings) on 4 vCPUs (Intel Xeon), summing to 6.3 min.", "r²SCAN relaxation (6 atoms, 7×7×7 k-mesh, 5 steps): 31 s on 4 vCPUs (Intel Xeon).", "r²SCAN relaxation (6 atoms, 9×9×9 k-mesh, 4 steps): 8 s on 16 vCPUs (AMD EPYC).", "r²SCAN single point with band energies (6 atoms, 360 k-points, bands at 163 k-points): 26 s on 4 vCPUs (Intel Xeon).", "Together these used 32 vCPU-minutes."]}}